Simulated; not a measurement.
{"formula": "RbF", "space_group": "Pm-3m", "property": "phonon spectrum", "method": {"name": "harmonic phonons by finite displacements in r²SCAN", "program": "The DFT code for the forces and phonopy 4.13 for the interpolation, with our own scripts for the force constants and sums", "known_error": "In our tests of r²SCAN on insulators without moments, the highest optical frequency at Γ, without any longitudinal shift, was typically 1.3% from the measured one (91 crystals) and the entropy at 298 K 1.2% (62), with nine in ten within about 6 and 4%, but one soft polar mode was 30% too low."}, "notes": ["The force constants are from frozen waves at 19 distinct wavevectors, on a superlattice that is at least 23 Å across.", "The LO–TO splitting is from Born charges and ε∞ found by perturbation theory with r²SCAN.", "The optical frequencies at Γ are without the shift of the longitudinal modes.", "The sums over the modes are given whether or not the crystal survives to each temperature, and leave out anharmonicity and thermal expansion.", "An instability between the calculated wavevectors could be missed, as could a weak one to a uniform strain.", "The Debye temperature is that of a Debye spectrum with the same mean frequency, and can lie far from the usual one, which rests on the sound waves.", "The dispersion's lines are in the reciprocal axes of the conventional cell, and run from Γ up to the wave that doubles the primitive cell. A point with * is interpolated, which is least sure for the lowest branches, and can make a real mode imaginary. At ζ = 0 the longitudinal modes have their shift for that direction.", "The remaining notes are on the crystal's structure and ground state.", "A real form can lie above another if it is made at high pressure or temperature. DFT can also misrank two forms, as r²SCAN puts rutile above anatase, and hcp Co above bcc.", "The gap of a halide in r²SCAN is typically 25 to 35% too narrow, by our tests."], "structure": {"cell": {"a": 3.376}, "sites": [["Rb", "1a", 0, 0, 0], ["F", "1b", 0.5, 0.5, 0.5]], "relaxed_in": "r²SCAN", "starting_structure": "a calculated one from the Materials Project"}, "values": {"has_imaginary_modes": false, "highest_frequency_cm-1": 270, "optical_frequencies_at_gamma_cm-1": [131, 131, 131], "highest_longitudinal_frequency_at_gamma_cm-1": 270, "frequencies_at_zone_boundary_cm-1": {"M": [25, 112, 123, 123, 180, 180], "X": [43, 43, 128, 128, 149, 258], "R": [112, 112, 112, 189, 189, 189]}, "dispersion_cm-1": {"(ζ, 0, 0)": {"ζ = 0": [0, 0, 0, 131, 131, 270], "ζ = 1/8*": [17, 17, 55, 130, 130, 268], "ζ = 1/4": [31, 31, 102, 129, 129, 266], "ζ = 3/8*": [40, 40, 129, 129, 136, 261], "ζ = 1/2": [43, 43, 128, 128, 149, 258]}, "(ζ, ζ, 0)": {"ζ = 0": [0, 0, 0, 131, 131, 270], "ζ = 1/8": [22, 51, 61, 130, 138, 260], "ζ = 1/4": [33, 91, 105, 125, 156, 233], "ζ = 3/8": [30, 115, 117, 123, 173, 197], "ζ = 1/2": [25, 112, 123, 123, 180, 180]}, "(ζ, ζ, ζ)": {"ζ = 0": [0, 0, 0, 131, 131, 270], "ζ = 1/8*": [52, 52, 65, 138, 138, 252], "ζ = 1/4": [88, 88, 102, 158, 158, 206], "ζ = 3/8*": [107, 107, 112, 180, 180, 182], "ζ = 1/2": [112, 112, 112, 189, 189, 189]}}, "density_of_states": {"bin_width_cm-1": 20, "percent_of_modes": [0, 5, 8, 7, 8, 13, 21, 10, 9, 7, 4, 3, 3, 1]}, "mean_frequency_cm-1": 129, "mean_frequency_by_element_cm-1": {"Rb": 91, "F": 168}, "debye_temperature_of_the_mean_frequency_K": 248, "widest_gap_cm-1": 0, "zero_point_energy_meV_per_atom": 24.0, "vibrational_free_energy_meV_per_atom": {"50 K": 23, "100 K": 17, "200 K": -7, "298 K": -44, "600 K": -199, "1000 K": -464}, "vibrational_entropy_J_per_K_mol_atoms": {"50 K": 5.9, "100 K": 16.0, "200 K": 30.6, "298 K": 40.0, "600 K": 57.1, "1000 K": 69.8}, "isochoric_heat_capacity_J_per_K_mol_atoms": {"50 K": 10.2, "100 K": 18.5, "200 K": 23.0, "298 K": 24.0, "600 K": 24.7, "1000 K": 24.9}, "isochoric_specific_heat_at_298_K_J_per_g_K": 0.46, "mean_on_site_force_constant_N_per_m": {"Rb": 48, "F": 34}, "rms_displacement_along_one_axis_at_298_K_Å": {"Rb": 0.145, "F": 0.142}, "rms_displacement_along_one_axis_at_0_K_Å": {"Rb": 0.052, "F": 0.076}}, "measured": ["Measured on RbF (Fm-3m): Debye temperature 228 K.", "Measured on RbF (NaCl structure, Fm-3m): Debye temperature 216 K (298 K, from Debye-Waller factors, X-ray/neutron diffraction or Mossbauer).", "Measured on RbF (Fm-3m): heat capacity 50.6 J/(mol K) (298.15 K).", "Measured on RbF (B1, Fm-3m): heat capacity 50.5 J/(mol K) (298.15 K).", "Measured on RbF (Fm-3m): heat capacity 50.2 J/(mol K) (283 K).", "Measured on RbF (Fm-3m): highest zone-centre phonon 156 cm⁻¹ (far-infrared reflection).", "Measured on RbF (rock-salt, Fm-3m): standard entropy 75.3 J/(mol K) (298 K).", "Measured on RbF (Fm-3m): zone-centre LO phonon 286 cm⁻¹ (infrared reflectivity oscillator fit).", "Measured on RbF (NaCl structure, Fm-3m): zone-centre LO phonon 286 cm⁻¹ (80 K, inelastic neutron scattering)."], "ground_state": {"method": "r²SCAN", "program": "dft", "energy_above_hull_meV_per_atom": 52, "magnetic_order": "none"}, "notes_on_the_results": {"notes": ["The zone's boundary is listed only where a wave doubles the cell. The softest mode there has 100% of its kinetic energy on Rb. Rb moves furthest.", "The spectrum has no gap wider than 6 cm⁻¹.", "The remaining notes are on the crystal's structure and ground state.", "The crystal lies 52 meV per atom above another structure of this formula, a measured one (COD 9008708) in space group Fm-3m."]}, "run_times": {"this_property": ["r²SCAN single point, 28 runs: from 5 s (2 atoms, 256 k-points) to 25 s (16 atoms, 32 k-points) on 4 vCPUs (Intel Xeon), summing to 8.0 min.", "r²SCAN DFPT permittivity and Born charges with their ground state (2 atoms, 256 k-points, further k-points of its own for the field's response): 7 s on 4 vCPUs (Intel Xeon).", "phonopy, phonon spectrum and thermal properties from given force constants (2 atoms): 2 s on 4 vCPUs (AMD EPYC).", "phonopy, phonon density of states from given force constants (2 atoms): 6 s on 4 vCPUs (AMD EPYC).", "phonopy, phonon dispersion from given force constants (2 atoms): 3 s on 4 vCPUs (AMD EPYC).", "Together these used 33 vCPU-minutes."]}}